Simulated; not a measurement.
{"formula": "CrCoRuSi", "space_group": "F-43m", "property": "optical response and colour of a metal", "method": {"name": "r²SCAN", "program": "dft", "known_error": "In our tests on 21 metals, its reflectance near 633 nm missed the measured one by 4 percentage points in the median, but by 19 to 28 in copper, TiN and AuAl₂, and in an earlier test by 38 in VN."}, "notes": ["The spectrum is that of independent particles, without local fields or spin–orbit coupling. The free electrons' damping isn't calculated, but taken as 0.1 eV. The transitions between bands are smeared by 0.1 eV, and their lifetimes, which would smooth peaks and dips, are left out.", "A reflectance is a flat surface's at normal incidence, and the colour is that of its mirror reflection in daylight. They and ε are means over polarisations. The film is free-standing and has that mean ε, and the sunlight is AM1.5G. The sphere is far smaller than the wavelength, and a value for a range is a mean over photon energy.", "These are the figures of the magnetic order that is given, and can change much with that order. The plasma energy and colour can be far off if the moments are false.", "The lowest plasmon is taken as the first energy at which ε₁ rises through zero with an ε₂ under 2, or under 5 if that zero is sharp. The strongest peak of energy loss can lie far higher. Over 8 eV ε₁ often grazes zero, so the plasmon can be many eV wide, and another zero could have counted. Its energy hasn't been tested against measurement.", "The remaining notes are on the crystal's structure and ground state.", "r²SCAN puts the magnetic metals Cr, Fe and Co too low in energy beside many of their compounds, so one that has been made can seem unstable, most of all where that element is among its competing phases.", "r²SCAN can give a metal moments that are too large, or that the real one lacks, and can choose the wrong order."], "structure": {"cell": {"a": 5.759}, "sites": [["Cr", "4a", 0, 0, 0], ["Co", "4c", 0.25, 0.25, 0.25], ["Ru", "4d", 0.75, 0.75, 0.75], ["Si", "4b", 0.5, 0.5, 0.5]], "relaxed_in": "r²SCAN", "starting_structure": "a calculated one from the Open Quantum Materials Database"}, "values": {"unscreened_plasma_energy_of_free_electrons_eV": 2.56, "lowest_plasmon_eV": 19.85, "interband_onset_eV": null, "reflectance_percent": {"450 nm": 60, "550 nm": 51, "633 nm": 48, "650 nm": 47}, "permittivity_at_633_nm": {"ε1": 21, "ε2": 16}, "interband_ε2": {"0.5 eV": 30, "0.75 eV": 15, "1 eV": 24, "1.25 eV": 20, "1.5 eV": 16, "2 eV": 17, "3 eV": 27, "5 eV": 12}, "colour_CIELAB": {"L*": 77, "a*": 0, "b*": -7, "C*": 7}, "sunlight_absorbed_by_an_opaque_piece_percent": 49, "daylight_through_a_10_nm_film_percent": 17, "absorption_of_a_small_sphere_in_water_um2_per_um3": {"400 to 700 nm": 6.3, "700 to 1350 nm": 3.5}, "mean_interband_ε2_from_800_to_2500_nm": 19}, "ground_state": {"method": "r²SCAN", "program": "dft", "energy_above_hull_meV_per_atom": 84, "magnetic_order": "ferromagnetic"}, "notes_on_the_results": {"notes": ["The mean ε₁ first rises through zero at 0.60 eV, but with an ε₂ of 20 that is too damped to count as a plasmon. The lowest zero that is sharp, or has little loss, is the plasmon at 19.85 eV.", "Up to 8 eV, the mean ε₂ of the transitions between bands has local peaks of 23 at 1.0 eV, 37 at 2.7 eV and 7.8 at 7.2 eV. It is already over 1 at 0.3 eV, the lowest energy that is looked at, so no onset is given. A clear window, in which it stays under 1 just above the plasmon, is looked for only where the plasmon lies under 5 eV.", "Between 0.5 and 5 eV, a small sphere of it in water absorbs with its most prominent peak at 0.62 eV, where its cross-section for each volume is 3.2 μm² per μm³ and ε is 3.3 + 18i. By 5 eV that cross-section has risen further, to 44. The sphere's plasmon needs ε₁ near −3.5 and a small ε₂."]}, "run_times": {"this_property": ["r²SCAN single point with independent-particle optics (4 atoms, 16×16×16 k-mesh, 60 bands, k·p interpolation between the k-points, spin-polarised): 80 s on 4 vCPUs (AMD EPYC)."]}}